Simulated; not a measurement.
{"formula": "Ni8Ir2Zn", "space_group": "C2/m", "property": "electric field gradients and quadrupole couplings", "method": {"name": "r²SCAN", "program": "our DFT code", "known_error": "These runs use our DFT code's usual PAW data, as the ground state did."}, "notes": ["The gradients are for atoms at rest. Vzz is the tensor's principal value of largest size. A coupling is the size of eQVzz/h, for the isotope's tabulated quadrupole moment Q (Stone, IAEA, INDC(NDS)-0833, 2021). A site's number counts its element's sites in the structure's order.", "Spin–orbit coupling is left out, which can move the gradients at and beside Ir. In our tests it moved some heavy elements' by next to nothing, and Bi's in Bi₂Se₃ by over half.", "The gradients are those of the magnetic state, whose order, uneven filling of the orbitals or slight distortion can give a site a gradient or an asymmetry that the structure's symmetry forbids. Where it makes a site's atoms differ, the largest is given. An NQR line leaves out the hyperfine field of that order, which would split it.", "The remaining notes are on the crystal's structure and ground state.", "r²SCAN can give a metal moments that are too large, or that the real one lacks, and can choose the wrong order."], "caution": "Some of these results are doubtful; see the notes after them.", "structure": {"cell": {"a": 12.881, "b": 3.594, "c": 5.677, "beta": 105.68}, "sites": [["Ni", "4i", 0.0875, 0, 0.4549], ["Ni", "4i", 0.1809, 0, 0.9137], ["Ni", "4i", 0.3663, 0, 0.8205], ["Ni", "4i", 0.4543, 0, 0.2759], ["Ir", "4i", 0.2743, 0, 0.3579], ["Zn", "2a", 0, 0, 0]], "relaxed_in": "r²SCAN", "starting_structure": "a calculated one from the Alexandria database"}, "values": {"sites": {"Ni1": {"Vzz_1e21_V_per_m2": -2.94, "asymmetry": 0.22, "isotope": "61Ni", "quadrupole_coupling_size_MHz": 11.5, "highest_NQR_line_MHz": 5.81}, "Ni2": {"Vzz_1e21_V_per_m2": -1.63, "asymmetry": 0.72, "isotope": "61Ni", "quadrupole_coupling_size_MHz": 6.38, "highest_NQR_line_MHz": 3.45}, "Ni3": {"Vzz_1e21_V_per_m2": -1.78, "asymmetry": 0.15, "isotope": "61Ni", "quadrupole_coupling_size_MHz": 6.99, "highest_NQR_line_MHz": 3.51}, "Ni4": {"Vzz_1e21_V_per_m2": -0.49, "asymmetry": 0.61, "isotope": "61Ni", "quadrupole_coupling_size_MHz": 1.92, "highest_NQR_line_MHz": 1.02}, "Ir": {"Vzz_1e21_V_per_m2": 2.66, "asymmetry": 0.72, "Vzz_axis": "along b", "isotope": "191Ir", "quadrupole_coupling_size_MHz": 52.5, "highest_NQR_line_MHz": 28.4}, "Zn": {"Vzz_1e21_V_per_m2": -0.8, "asymmetry": 0.22, "isotope": "67Zn", "quadrupole_coupling_size_MHz": 2.36, "highest_NQR_line_MHz": 0.701}}}, "ground_state": {"method": "r²SCAN", "program": "our DFT code", "energy_above_hull_meV_per_atom": 19, "magnetic_order": "ferromagnetic"}, "notes_on_the_results": {"notes": ["By Löwdin's projections in our DFT code, Ir's d orbitals hold 8.04 electrons, and dxy + dx²−y² − (dxz + dyz)/2 − dz² is +0.04, with z along the axis of Vzz. These counts move charge from anions to cations, so they compare only between sites with like neighbours, and to about 0.03 electron. A positive imbalance makes Vzz more positive, but uneven p orbitals, which aren't counted, often outweigh it.", "The gradient at Ir is less sure than the known error says.", "The gradient at Ni1, Ni2, Ni3 and Ni4 is less sure than the known error says. In our repeats of gradients over 0.3 × 10²¹ V/m² that passed our other checks, our DFT code's and VASP's sizes differed by over a quarter at 17 of 48 sites of Ni, against 4% of the sites of most other elements.", "At Ni1, Ni2, Ni3, Ni4 and Zn, a coarser mesh of k-points may change the gradient by up to a quarter, or by 0.04 × 10²¹ V/m² where it is small."]}, "run_times": {"this_property": ["Our DFT code, r²SCAN single point with electric field gradients (11 atoms, 1,617 k-points, spin-polarised): 2.2 min on 16 vCPUs (Intel Xeon).", "Our DFT code, r²SCAN single point with electric field gradients on a coarser k-mesh as a check (11 atoms, 800 k-points, spin-polarised): 37 s on 16 vCPUs (Intel Xeon).", "Our DFT code, r²SCAN single point (11 atoms, 800 k-points, spin-polarised): 73 s on 16 vCPUs (AMD EPYC).", "Together these used 65 vCPU-minutes."]}}